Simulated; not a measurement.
{"material": "amorphous As₁₆Ge₁₄Se₇₀", "family": "selector and phase-change alloys", "design": {"base": "Se", "second": "Ge", "second_percent": 14, "third": "As", "third_percent": 16, "fourth": null, "fourth_percent": 0}, "nominal_atomic_percent": {"As": 16.0, "Ge": 14.0, "Se": 70.0}, "method": "One cell of this glass, which learned potentials quenched from the melt and DFT then relaxed. One cell's values scatter about the glass's. The melts were cooled under a load, which was chosen to bring six trial glasses near their measured densities. So fast a quench leaves more disorder than a real glass has, and the composition may really crystallise or unmix. VASP then calculated the cells in r²SCAN+rVV10 at one k-point, without spin. A cell counts as relaxed if no force is over 0.15 eV/Å. A learned potential proposes how the ions follow a strain or a field, and directions in which it slides are pinned. That can leave one cell's modulus a fifth too high. The moduli are Voigt's averages, an upper bound. Neighbours are counted within 0.4 Å of the sum of their covalent radii but not across four-membered rings, and their means are over the atoms. The mean bond length averages each kind of bond's median. The formation energy is from the elements' crystals and molecules, whose runs had their own cutoff and k-meshes, with no correction. The electrons' responses are plain r²SCAN's. The spectrum is of independent electrons on a finer mesh, with the empty bands raised by HSE06's shift. Tauc's line is fitted where α is 100,000 to 400,000 per cm. The index is at 1550 nm, from that spectrum alone. The index leaves out the defects' absorption, below the Tauc gap or under 0.25 eV in r²SCAN. A nearly gapless cell's index can be a fifth from the others'.", "check_against_measurements": {"summary": "Against measurements on chalcogenide films and glasses, this method's mean error, and its root-mean-square error in a change, were: density 3% low and 4% (32 cases, and 1 with no value); Young's modulus 14% low and 20% (32 cases); index 7% high and 11% (18 cases); dielectric constant κ 4% high and 24% (8 cases, and 2 with no value); Tauc gap 22% low and 29% (27 cases). Over amorphous materials of all sorts, they were 1% high and 2% for 50 bond lengths, and 1% high and 13% for 53 coordination numbers. Between like materials the Tauc gap did no better than predicting no change. There were too few cases to judge dielectric constant κ. No formation energy or thermal conductivity was compared.", "properties": {"density": {"bar": "met", "least_change_taken_as_resolved": "10%"}, "Young's modulus": {"bar": "missed, with an error in a change of 20%, against a bar of 13% and 44% for predicting no change", "least_change_taken_as_resolved": "22%"}, "refractive index": {"bar": "missed, with an error in a change of 11%, against a bar of 3.5% and 22% for predicting no change", "least_change_taken_as_resolved": "13%"}, "mean bond length": {"bar": "missed, with an error in a change of 2.7% among films, against a bar of 2% and 22% for predicting no change", "least_change_taken_as_resolved": "4%"}, "mean coordination number": {"bar": "missed, with an error in a change of 13% (15% among films), against a bar of 10% and 69% for predicting no change", "least_change_taken_as_resolved": "17%"}}, "failed": {"Tauc gap, between like materials": "an error in a change of 29%, against a bar of 9% and 24% for predicting no change"}}, "atoms_in_the_cell": {"As": 16, "Ge": 14, "Se": 70}, "density_g_per_cm3": 4.247, "youngs_modulus_gpa": 13.975, "mean_coordination": 2.42, "mean_bond_length_angstrom": 2.395, "formation_energy_ev_per_atom": -0.079, "refractive_index": 2.602, "tauc_gap_ev": 1.68, "bulk_modulus_gpa": 11.766, "shear_modulus_gpa": 5.366, "hse06_gap_between_levels_at_gamma_ev": 0.294, "failures": ["It gave no response to a field. Its gap in r²SCAN is under 0.25 eV, which is too narrow for a finite field."], "structure_from_the_learned_potential": {"cubic_cell_side_angstrom": 14.505, "positions_angstrom": {"As": [[5.677, 4.958, 4.996], [13.142, 0.703, 3.784], [0.273, 6.092, 10.813], [0.457, 13.389, 5.839], [11.469, 3.434, 13.116], [3.007, 5.069, 0.684], [0.625, 0.948, 7.192], [3.536, 2.795, 7.822], [8.691, 4.44, 10.078], [2.202, 5.648, 9.299], [2.019, 10.701, 4.187], [7.893, 13.542, 11.151], [2.606, 12.92, 12.792], [11.385, 0.476, 11.048], [14.421, 8.294, 5.89], [2.727, 5.837, 6.076]], "Ge": [[0.061, 11.915, 1.537], [10.851, 2.901, 4.46], [11.481, 6.945, 1.006], [8.487, 10.526, 11.914], [8.921, 7.109, 12.957], [8.485, 11.78, 4.887], [4.314, 1.17, 0.058], [9.937, 9.571, 2.883], [3.283, 7.515, 12.153], [0.516, 12.701, 9.593], [7.484, 6.245, 7.777], [7.873, 0.897, 5.053], [5.78, 2.064, 3.217], [14.317, 4.737, 0.305]], "Se": [[13.203, 6.644, 13.911], [7.532, 8.978, 13.443], [6.829, 8.195, 9.022], [2.761, 12.815, 10.406], [7.709, 8.699, 2.586], [7.161, 11.463, 10.165], [10.182, 1.369, 12.995], [11.356, 9.31, 1.024], [13.168, 6.812, 9.155], [1.754, 3.293, 9.369], [1.639, 4.313, 13.338], [2.208, 8.973, 5.921], [2.962, 0.487, 7.544], [7.653, 0.685, 2.661], [9.724, 5.985, 8.518], [3.242, 9.094, 9.242], [9.959, 11.92, 3.059], [6.579, 0.427, 9.051], [3.62, 1.79, 2.239], [8.982, 2.788, 5.941], [4.974, 1.163, 10.502], [13.352, 11.422, 10.714], [5.048, 12.65, 12.796], [10.952, 7.809, 11.946], [1.122, 5.309, 2.194], [0.767, 11.674, 7.466], [12.804, 2.932, 0.576], [14.333, 10.271, 3.282], [5.595, 13.681, 0.314], [9.987, 9.35, 10.476], [13.812, 8.834, 8.22], [12.977, 2.826, 5.343], [14.127, 0.345, 9.269], [6.661, 4.248, 2.929], [6.725, 10.726, 2.033], [3.071, 10.494, 0.862], [12.615, 13.529, 5.43], [7.428, 5.871, 11.623], [4.343, 9.47, 11.288], [14.448, 10.693, 13.982], [3.42, 9.286, 2.878], [10.806, 1.878, 9.221], [6.211, 11.61, 4.131], [13.362, 12.471, 12.808], [9.424, 5.878, 0.434], [9.14, 9.916, 6.28], [6.732, 4.16, 8.66], [10.758, 8.777, 4.982], [3.949, 5.591, 10.954], [10.18, 5.105, 3.806], [7.169, 6.779, 5.488], [8.74, 13.619, 6.328], [9.894, 13.531, 9.811], [3.877, 6.204, 3.946], [5.578, 1.339, 5.463], [2.533, 3.448, 5.714], [13.314, 2.888, 11.655], [9.01, 12.387, 13.18], [3.771, 7.32, 14.457], [10.89, 1.031, 2.992], [5.14, 9.125, 7.75], [2.459, 0.826, 13.149], [12.181, 6.141, 3.147], [6.626, 2.117, 11.959], [13.031, 13.587, 1.393], [2.398, 12.592, 1.662], [0.333, 5.934, 5.846], [5.533, 3.082, 13.781], [1.048, 8.188, 11.592], [12.426, 3.645, 9.635]]}}, "structure_relaxed_by_dft": {"cubic_cell_side_angstrom": 14.467, "positions_angstrom": {"As": [[5.654, 4.916, 4.988], [13.104, 0.622, 3.714], [0.275, 6.115, 10.874], [0.515, 13.424, 5.697], [11.493, 3.584, 13.033], [3.089, 5.032, 0.705], [0.592, 0.979, 7.142], [3.488, 2.813, 7.821], [8.64, 4.343, 10.118], [2.127, 5.644, 9.276], [2.143, 10.617, 3.959], [7.964, 13.508, 11.263], [2.476, 12.903, 12.751], [11.365, 0.604, 11.091], [14.445, 8.308, 5.869], [2.741, 5.861, 6.051]], "Ge": [[14.446, 11.857, 1.461], [10.846, 2.898, 4.45], [11.43, 6.921, 1.045], [8.54, 10.431, 11.912], [8.885, 7.029, 12.952], [8.384, 11.764, 4.951], [4.235, 1.187, 0.133], [9.742, 9.521, 2.868], [3.41, 7.485, 12.084], [0.556, 12.636, 9.429], [7.462, 6.183, 7.788], [7.888, 0.891, 5.102], [5.742, 1.981, 3.264], [14.321, 4.78, 0.305]], "Se": [[13.167, 6.669, 13.889], [7.583, 8.957, 13.481], [6.883, 8.181, 8.981], [2.745, 12.928, 10.346], [7.494, 8.675, 2.638], [7.213, 11.465, 10.214], [10.056, 1.598, 12.912], [11.255, 9.287, 1.067], [13.171, 7.039, 9.256], [1.69, 3.276, 9.38], [1.69, 4.332, 13.313], [2.289, 8.931, 5.768], [2.918, 0.496, 7.531], [7.645, 0.626, 2.708], [9.702, 5.876, 8.551], [3.332, 9.162, 9.206], [9.749, 11.892, 3.046], [6.453, 0.468, 9.107], [3.562, 1.637, 2.359], [8.983, 2.804, 5.952], [4.846, 1.048, 10.589], [13.444, 11.286, 10.591], [4.94, 12.661, 12.746], [10.926, 7.657, 11.905], [1.172, 5.36, 2.184], [1.045, 11.718, 7.271], [12.822, 2.956, 0.509], [14.284, 10.362, 3.326], [5.655, 13.723, 0.229], [10.083, 9.331, 10.492], [14.111, 8.907, 8.251], [12.976, 2.773, 5.303], [13.949, 0.228, 9.112], [6.61, 4.173, 2.921], [6.47, 10.723, 2.225], [3.016, 10.316, 0.543], [12.611, 13.389, 5.362], [7.357, 5.801, 11.644], [4.408, 9.505, 11.269], [14.179, 10.545, 13.932], [3.165, 8.992, 2.513], [10.765, 1.847, 9.159], [6.057, 11.574, 4.36], [13.454, 12.431, 12.668], [9.383, 5.812, 0.49], [8.987, 9.841, 6.267], [6.701, 4.083, 8.661], [10.662, 8.809, 4.964], [4.01, 5.624, 10.77], [10.208, 5.134, 3.891], [7.121, 6.743, 5.511], [8.784, 13.598, 6.383], [9.896, 13.556, 9.839], [3.89, 6.181, 3.91], [5.591, 1.339, 5.54], [2.517, 3.448, 5.716], [13.278, 2.947, 11.51], [9.032, 12.343, 13.201], [4.113, 7.165, 14.331], [10.858, 1.036, 2.942], [5.242, 9.224, 7.729], [2.341, 0.831, 13.229], [12.205, 6.129, 3.156], [6.473, 2.079, 12.002], [12.953, 13.568, 1.278], [2.396, 12.393, 1.443], [0.355, 5.935, 5.856], [5.382, 3.143, 13.801], [1.149, 8.151, 11.735], [12.313, 3.732, 9.522]]}}, "run_times": ["melt and quench on a learned NEP in LAMMPS, and an anneal on PET-MAD-S 1.6, 6 runs (100 atoms): 870 to 1,240 s each on 4 vCPUs (AMD EPYC).", "r²SCAN+rVV10 relaxation in VASP, 6 runs (100 atoms): 458 to 1,312 s each on 16 vCPUs (AMD EPYC, Intel Xeon).", "r²SCAN response to a field in VASP, with no result, 2 runs: 121 to 129 s each on 16 vCPUs (AMD EPYC).", "r²SCAN+rVV10 elastic constants in VASP, 6 runs (100 atoms): 736 to 1,280 s each on 16 vCPUs (AMD EPYC, Intel Xeon).", "HSE06 levels in VASP, 4 runs (100 atoms): 196 to 381 s each on 16 vCPUs (AMD EPYC).", "r²SCAN optical spectrum in VASP, 4 runs (100 atoms): 549 to 1,027 s each on 16 vCPUs (AMD EPYC).", "r²SCAN response to a field in VASP, 2 runs (100 atoms): 1,829 to 2,006 s each on 16 vCPUs (AMD EPYC).", "r²SCAN+rVV10 force constants in VASP, 2 runs (100 atoms): 500 to 555 s each on 16 vCPUs (AMD EPYC)."]}